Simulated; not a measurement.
{"formula": "Y2NbRu2", "space_group": "Immm", "property": "surface energy and work function", "of": {"face": "(0 1 1)", "termination": "Y, with Ru at 0.11 Å beneath it as cut"}, "method": {"name": "r²SCAN on a slab", "program": "dft", "known_error": "In our r²SCAN tests, work functions were 0.2 eV too low on average and up to 0.7 (37 faces of 16 crystals), and five elements' mean surface energies within 21% of measurement; compounds' are untested."}, "notes": ["The surface stress is rough: in our test on one face of a metal, it went from 0.8 to 1.9 N/m with the mesh and the thickness.", "The cut breaks 18.7 Y–Ru (3.03 Å), 9.3 Y–Nb (3.47 Å), 9.3 Y–Y (3.60 Å) and 4.7 Ru–Ru (2.63 Å) bonds per nm², for the two new faces together.", "The slab is bare and stoichiometric. A learned potential (PET-OMat) chose its cut and starting positions, from which r²SCAN relaxed it. A reconstruction may have been missed, and no other thickness was tried."], "values": {"surface_energy_J_per_m2": 1.53, "work_function_eV": 3.52, "tensile_surface_stress_averaged_over_directions_N_per_m": 1.9, "outer_atoms_move_out_from_slab_middle_A": {"Y": -0.04}}, "structure": {"cell": {"a": 3.926, "b": 5.806, "c": 9.243}, "sites": [["Y", "4i", 0, 0, 0.295], ["Nb", "2b", 0, 0.5, 0.5], ["Ru", "4g", 0, 0.2732, 0]], "relaxed_in": "r²SCAN", "starting_structure": "a calculated one from the Alexandria database", "slab": {"atoms": 15, "thickness_A": 14.8, "surface_cell": {"a": 3.93, "b": 5.8, "gamma": 70.2}}}, "ground_state": {"method": "r²SCAN", "program": "dft", "energy_above_hull_meV_per_atom": 11, "magnetic_order": "none"}, "run_times": {"this_property": ["The learned potential PET-OMat, first guess at the structure, which DFT may not use (5 atoms): 9 s on 4 vCPUs (AMD EPYC).", "The learned potential PET-OMat, screening and relaxations of candidate slabs, 3 runs (at most 112 atoms): from 21 s (1 face) to 2.1 min (12 faces) on 16 vCPUs, summing to 3.1 min.", "r²SCAN relaxation in a fixed cell, 4 runs (cell with vacuum): from 31 s (15 atoms, 70 k-points, 6 steps) to 2.7 min (40 atoms, 28 k-points, 6 steps) on 16 vCPUs (Intel Xeon), summing to 5.6 min.", "r²SCAN single point, 6 runs: from 11 s (5 atoms, 14×14×14 k-mesh) to 2.6 min (40 atoms, 60 k-points, cell with vacuum) on 16 vCPUs (Intel Xeon), summing to 4.9 min.", "r²SCAN single point, 2 runs (5 atoms): 93 s (1,800 k-points) and 3.2 min (2,100 k-points) on 4 vCPUs (Intel Xeon).", "Together these used 3.9 vCPU-hours.", "These runs were for 4 cuts of its faces together."]}}